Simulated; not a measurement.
{"formula": "Hf2Ru5AlB2", "space_group": "P4/mbm", "property": "Mössbauer parameters", "of": {"nucleus": "99Ru"}, "method": {"name": "r²SCAN", "program": "dft", "known_error": "In our tests its isomer shifts missed 11 measured ones by 0.06 mm/s on average, of a range of 1.9."}, "notes": ["The parameters are for atoms at rest. Velocities are for the γ ray of 89.4 keV. The coupling is eQVzz, for the excited level's tabulated quadrupole moment Q of +231 mb (Stone, IAEA, INDC(NDS)-0833, 2021). A site's number counts its element's sites in the structure's order.", "The isomer shift is against Ru metal, from the density at the nucleus by a straight line that is fitted to the measured shifts of 11 sites. Four of those are complex ions, which we calculated in salts of our own choice. We haven't compared this nucleus's calculated couplings with measured ones.", "Spin–orbit coupling is left out, which can move the gradients at and beside Hf. In our tests it moved some heavy elements' by next to nothing, and Bi's in Bi₂Se₃ by over half."], "values": {"sites": {"Ru1": {"isomer_shift_mm_per_s": -0.1, "quadrupole_coupling_mm_per_s": -0.54, "Vzz_1e21_V_per_m2": -7.03, "asymmetry": 0.06, "Vzz_axis": "at right angles to c"}, "Ru2": {"isomer_shift_mm_per_s": -0.24, "quadrupole_coupling_mm_per_s": -0.18, "Vzz_1e21_V_per_m2": -2.28, "asymmetry": 0.48, "Vzz_axis": "at right angles to c"}}, "mean_isomer_shift_mm_per_s": -0.22}, "structure": {"cell": {"a": 9.288, "c": 3.053}, "sites": [["Hf", "4g", 0.1756, 0.6756, 0], ["Ru", "2c", 0, 0.5, 0.5], ["Ru", "8j", 0.0704, 0.2151, 0.5], ["Al", "2a", 0, 0, 0], ["B", "4g", 0.3754, 0.8754, 0]], "relaxed_in": "r²SCAN", "starting_structure": "a calculated one from the Alexandria database"}, "ground_state": {"method": "r²SCAN", "program": "dft", "energy_above_hull_meV_per_atom": 0, "magnetic_order": "none"}, "notes_on_the_results": {"notes": ["At Ru2, a coarser mesh of k-points changes the quadrupole coupling by 0.02 mm/s.", "By Löwdin's projections, Ru1's d orbitals hold 7.28 electrons, and dxy + dx²−y² − (dxz + dyz)/2 − dz² is +0.17, with z along the axis of Vzz; Ru2's d orbitals hold 7.36 electrons, and dxy + dx²−y² − (dxz + dyz)/2 − dz² is +0.08, with z along the axis of Vzz. These counts move charge from anions to cations, so they compare only between sites with like neighbours, and to about 0.03 electron. A positive imbalance makes Vzz more positive, but uneven p orbitals, which aren't counted, often outweigh it."]}, "run_times": {"this_property": ["r²SCAN single point with electric field gradients, 2 runs (20 atoms): 34 s (700 k-points) and 39 s (324 k-points) on 16 vCPUs (Intel Xeon).", "r²SCAN single point (20 atoms, 324 k-points): 32 s on 16 vCPUs (Intel Xeon).", "Together these used 28 vCPU-minutes."]}}